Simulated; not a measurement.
{"film": "amorphous In–Ga–Zn oxide (In:Ga:Zn = 2:1:1)", "defect": "one H in an oxygen vacancy", "method": "Plane-wave PAW DFT in VASP 6.6.1, with the potentials In_d, Ga_d_GW, Zn, O and H, at 450 eV, in a periodic amorphous cell of about 72 metal atoms, made self-consistent at the one k-point (¼, ¼, ¼). Each run begins with a rough one in PBEsol, which in a charged cell gives a BRMIX warning, as it starts from neutral atoms. Every run is a single point at a structure that r²SCAN relaxed in our DFT code, in a cell that a learned potential had quenched. A defect's structure is a minimum from a search about one site. It needn't be the lowest there, nor its charge the stable one. The cell has one defect for about 100 O, and a uniform background cancels any charge. Its O are matched to the perfect film's by the least movement, which also names any vacant site, and a distance from the defect is from the nearest of that site and its H. r²SCAN and LAK are meta-GGAs, and HSE06 is a screened hybrid. A shift is a core electron's binding energy, as XPS sees it, less its element's mean in the perfect cell. An initial-state shift has no hole, and is that of the depth of r²SCAN's 1s level, for the metals too. A shift with the hole comes from the cost in total energy of taking an electron from one atom's O 1s, In 3d, Ga 2p or Zn 2p shell and out of the cell, while the valence electrons relax, without spin, and the atoms and the other core electrons are held. That cost less the 1s level's depth is set against its mean over eight O, or two atoms of that metal, drawn at random from the perfect cell, and the difference is added to the initial-state shift. A defect's cell is aligned with the perfect one on the levels of the half of the atoms that lie furthest from the defect. The atoms described are any hydroxyl's O, the nearest metal to any H on metal and, where electrons are trapped, the nearby metal or pair of metals whose spheres gain most s electrons in r²SCAN. Beside an H, those must also match the metals that hold the electrons in our DFT code. If that leaves no O or no metal, the most changed one is added, which is that within 4 Å whose 1s level the defect moves most, up or down. In, Ga and Zn count as bonded to O within 2.65, 2.35 and 2.5 Å, and to H within 2.45, 2.2 and 2.25, and H to O within 1.3.", "film's_making": "The film is modelled by 8 cubic, periodic and stoichiometric cells of 171 atoms, with no surface and no hydrogen of their own. A learned potential cooled each from a melt, at 10 K/ps from 1,900 to 700 K, at no pressure. r²SCAN relaxed the cells to zero pressure, though a cube keeps a shear stress of about 1 GPa, and aged them: it put a vacancy (neutral, and +2) or a proton at each O, or a hydride beside each metal atom, relaxed, undid that and relaxed again, and kept any form that was over 0.04 eV lower with no O–O or metal–metal bond. A wider search can still find lower ones. A sputtered or ALD film isn't made so, and its structure may differ.", "known_errors": "An initial-state shift can have the wrong sign beside a defect: in our first 450 or so defects, r²SCAN's hole added 0.4 to 1.0 eV at a hydroxyl, and took 0.3 to 1.0 eV from a metal with trapped electrons, 0.2 ± 0.1 from a hydride's metal and 0.1 ± 0.2 from an O beside a vacancy. Beside a charged defect that was alone, with no free carriers, the shifts would be roughly 0.2 eV higher for each positive charge and lower for each negative one, which can be 100% of them, and that isn't added. The few drawn atoms leave the zero of the shifts with a hole unsure by about 0.04 eV, or 8% of a shift of 0.5 eV. In five defects' cells, a cutoff of 600 eV or four k-points moved r²SCAN's shifts by at most 0.01 eV, or 2% of their mean size. Between gases, such shifts were within about 5% of those of PySCF with all electrons, though each metal had only two or three gases. No larger cell was tried, and no second code has repeated a film.", "lab_check": "Against hydroxyls' measured O 1s shifts in eight crystalline hydroxides and oxyhydroxides, r²SCAN's were 14% (0.16 eV) off on average, mostly too small, which passes our bar of 25%. LAK's and HSE06's were 12% off. In amorphous InGaZnO₄, ZnGa₂O₄ and ZnAl₂O₄, seven separations of O 1s from a metal's line, less the same in that metal's own oxide, were 92% (0.23 eV) off in r²SCAN, which misses that bar, though the sources themselves scatter by 0.1 to 0.3 eV. The shifts of metal–metal bonds in GaSe and InSe had the right sign and were 33% too small, but are too few for a test. No shift at a vacancy or a hydride was checked.", "series": "XPS shifts: single H atoms in oxygen vacancies in amorphous In–Ga–Zn oxide (In:Ga:Zn = 2:1:1)", "cell": {"name": "cell 1, site 74", "atoms_with_no_defect": "In36 Ga18 Zn18 O99", "side_Å": 13.07, "film's_density_g/cm³": 6.1}, "charge": "−1", "hydrogen_is": "H on metal", "metals_about_the_vacant_site_in_the_perfect_film": "In2Zn2", "atoms_within_4_Å_of_the_defect_or_described_below,_by_their_numbers_in_this_cell,_xyz_in_Å": "the vacant site: 0.37 -0.54 -0.41; H 170: 0.00 0.00 0.00; Zn 69: -0.38 -1.73 0.02; Zn 58: 0.52 0.38 1.52; In 4: -1.57 0.43 -1.64; In 14: 1.83 -0.53 -2.40; O 83: -1.40 -1.67 -1.78; O 109: 0.27 1.02 -2.48; O 77: -2.48 1.07 0.09; O 74: 2.91 0.52 -0.86; O 89: -1.96 -1.84 1.14; In 12: 1.68 -3.17 -0.43; O 123: -0.58 1.74 2.30; O 142: 2.37 0.92 1.63; O 148: 0.48 -1.16 2.78; O 168: 1.15 3.16 -0.01; Ga 38: 2.63 2.12 0.15; O 116: 2.82 -2.42 -2.03; O 117: 3.19 -2.10 1.13; Ga 53: 3.65 -0.31 1.02; In 10: -2.20 2.66 1.48; O 158: 0.96 -1.63 -3.96; In 16: -3.72 -0.51 0.78; Zn 64: 2.04 -2.28 2.78", "about_this_form": ["A wider search in r²SCAN has since found a lower form at this site and charge.", "In r²SCAN this form's highest filled level lies over the conduction edge or within 0.3 eV of it, so in a larger cell the band may take its electrons.", "Its H is bonded as at charge +1, and metals nearby trap the two further electrons. Except in Ga-rich films with no In, such forms nearly always lie over their site's form at +1 in HSE06, even with the Fermi level at the conduction edge.", "The film doesn't go back once this defect is undone, so its changes include a lasting rearrangement."], "atoms": [{"line": "O 1s of atom 109", "is": "the most changed O within 4 Å", "neighbours_(and_how_many_O_each_metal_has)": "Ga at 1.84 Å (4 O), In at 2.10 Å (4 O), In at 2.20 Å (5 O)", "from_the_defect_Å": 2.59, "in_the_perfect_film": "Ga at 1.80 Å (4 O), In at 2.10 Å (5 O), In at 2.19 Å (6 O)", "moved_from_there_Å": 0.17, "initial-state_shift_in_r²SCAN_eV": 0.48, "of_which_the_change_from_the_perfect_film_eV": 0.48, "shift_with_the_hole_eV": {"r²SCAN": 0.5, "LAK": 0.55, "HSE06": 0.52}}, {"line": "Zn 2p of atom 58", "is": "the nearest metal to an H on metal", "neighbours": "O at 1.91, 1.93 and 1.99 Å; H at 1.66 Å; nearest metal Zn at 2.74 Å", "from_the_defect_Å": 1.66, "in_the_perfect_film": "O at 1.93, 1.95, 1.97 and 2.03 Å; nearest metal Zn at 2.99 Å", "moved_from_there_Å": 0.17, "initial-state_shift_in_r²SCAN_eV": 0.3, "of_which_the_change_from_the_perfect_film_eV": 0.4, "shift_with_the_hole_eV": {"r²SCAN": -0.11, "LAK": -0.12, "HSE06": -0.13}}, {"line": "In 3d of atom 12", "is": "a metal with a share of the trapped electrons", "neighbours": "O at 2.11, 2.22, 2.23 and 2.42 Å; nearest metal Zn at 2.56 Å", "from_the_defect_Å": 2.94, "in_the_perfect_film": "O at 2.07, 2.12, 2.13, 2.30, 2.40 and 2.40 Å; nearest metal Ga at 3.04 Å", "moved_from_there_Å": 1.71, "s_electrons_gained_in_r²SCAN": 0.18, "initial-state_shift_in_r²SCAN_eV": 0.17, "of_which_the_change_from_the_perfect_film_eV": -0.02, "shift_with_the_hole_eV": {"r²SCAN": -0.32, "LAK": -0.32, "HSE06": -0.37}}, {"line": "Zn 2p of atom 69", "is": "a metal with a share of the trapped electrons", "neighbours": "O at 1.94 and 2.07 Å; H at 1.77 Å; nearest metal In at 2.56 Å", "from_the_defect_Å": 1.47, "in_the_perfect_film": "O at 1.91, 1.96, 2.00 and 2.08 Å; nearest metal In at 2.94 Å", "moved_from_there_Å": 0.47, "s_electrons_gained_in_r²SCAN": 0.1, "initial-state_shift_in_r²SCAN_eV": 1.23, "of_which_the_change_from_the_perfect_film_eV": 0.76, "shift_with_the_hole_eV": {"r²SCAN": 0.24, "LAK": 0.21, "HSE06": 0.19}}], "other_atoms_within_4_Å": {"columns": "the atom (and its neighbours), its distance from the defect in Å, its initial-state shift in r²SCAN, and the change in that from the perfect film, in eV", "rows": ["In 4 (4 O and 1 H, was 5 O) 2.31 0.37 0.23", "In 14 (5 O, was 6 O) 2.46 0.19 0.27", "O 83 (In2GaZn) 2.52 0.27 0.01", "O 77 (In3) 2.71 -0.12 0.04", "O 74 (In2Ga2, was In2Ga) 2.78 0.13 0.37", "O 89 (InGaZn) 2.92 0.09 0.02", "O 123 (InGaZn) 2.94 -0.25 -0.11", "O 142 (Ga2Zn) 3.02 -0.21 -0.29", "O 148 (GaZn2, was Ga2Zn2) 3.05 0.13 -0.32", "O 168 (InGaZn) 3.36 -0.22 -0.03", "Ga 38 (5 O, was 4 O) 3.38 -0.10 0.20", "O 116 (In2Ga) 3.49 -0.25 0.02", "O 117 (In2GaZn, was InGaZn) 3.57 0.37 0.43", "Ga 53 (5 O, was 4 O) 3.59 0.27 0.15", "In 10 (5 O) 3.76 -0.24 -0.03", "O 158 (In2Zn) 3.76 -0.39 0.08", "In 16 (6 O) 3.84 -0.27 0.03", "Zn 64 (4 O) 4.00 -0.16 0.10"]}, "initial-state_shifts_in_r²SCAN_of_the_cell's_98_O": {"mean_change_from_the_perfect_film_of_the_12_within_4_Å_eV": 0.06, "greatest_eV": {"here": 0.55, "at_the_same_sites_in_the_perfect_film": 1.03}, "number_over_+0.8_eV": {"here": 0, "at_the_same_sites_in_the_perfect_film": 1}}, "rough_addition_to_the_shifts_beside_the_defect_if_it_were_alone,_with_no_background_or_free_carriers,_as_a_point_charge_in_the_film's_calculated_static_permittivity_eV": -0.19, "mean_seconds_for_one_hole_on_16_vCPUs,_with_the_last_two_starting_from_r²SCAN's_orbitals": {"the start in PBEsol": 275, "r²SCAN": 470, "LAK": 564, "HSE06": 2868}, "run_times": ["r²SCAN ground state, with core levels and field gradients, in VASP, 2 runs (171 atoms): 657 to 725 s each on 16 vCPUs (AMD EPYC).", "single points with a core hole in r²SCAN, then LAK, then HSE06, in VASP, 4 runs (171 atoms): 3,577 to 4,800 s each on 16 vCPUs (AMD EPYC, Intel Xeon).", "LAK ground state, with core levels and field gradients, in VASP (171 atoms): 970 s on 16 vCPUs (AMD EPYC).", "HSE06 ground state, with core levels and field gradients, in VASP (171 atoms): 4,174 s on 16 vCPUs (AMD EPYC)."]}